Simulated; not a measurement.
{"formula": "AgZnAsS3", "space_group": "Cc", "property": "band gap under pressure", "method": {"name": "r²SCAN, from cells of slightly less and more volume with the shape and atoms relaxed, at 0 K", "program": "dft", "known_error": "In our tests of r²SCAN on nine mostly stiff crystals without moments, the gap's dE/d ln V was on average 1.0 eV from the measured one and its dE/dP 7 meV per GPa, though a soft crystal's error per GPa can be many times that."}, "notes": ["The remaining notes are on the crystal's structure and ground state.", "r²SCAN puts Cu's and Ag's filled d levels too high, so such a compound's gap is typically 0.6 to 1.1 eV too narrow, and can close."], "caution": "Some of these results are doubtful; see the notes after them.", "structure": {"cell": {"a": 6.578, "b": 11.089, "c": 7.619, "beta": 115.04}, "sites": [["Ag", "4a", 0, 0.0425, 0], ["Zn", "4a", 0.0293, 0.2865, 0.5298], ["As", "4a", 0.4974, 0.1364, 0.5012], ["S", "4a", 0.379, 0.3708, 0.1547], ["S", "4a", 0.423, 0.2706, 0.7038], ["S", "4a", 0.4261, 0.0338, 0.1248]], "relaxed_in": "r²SCAN", "starting_structure": "a calculated one from the Alexandria database"}, "values": {"gap_slope_with_pressure_meV_per_GPa": null, "gap_slope_with_log_volume_eV": null, "least_direct_gap_slope_with_log_volume_eV": null, "hydrostatic_bulk_modulus_GPa": 45.3}, "ground_state": {"method": "r²SCAN", "program": "dft", "energy_above_hull_meV_per_atom": 35, "band_gap_eV": 2.31, "magnetic_order": "none"}, "notes_on_the_results": {"notes": ["With 2% less and more volume (steps of 0.02 in ln V), and the shape and atoms relaxed, the pressure changes by +0.94 and −0.87 GPa, which is a bulk modulus of 45.3 GPa. Each 1% of volume changes a by 0.22%, b by 0.27% and c by 0.35%, and the angles too.", "The r²SCAN gap changes by −2 meV when squeezed and by −10 meV when stretched. Those make no single slope. The squeezed side alone gives a dE/d ln V of 0.11 eV and the stretched side −0.51, and neither counts as a result.", "The least direct gap changes by −14 meV when squeezed and by +5 meV when stretched. Those make no single slope. The squeezed side alone gives a dE/d ln V of 0.72 eV and the stretched side 0.24, and neither counts as a result."]}, "run_times": {"this_property": ["r²SCAN relaxation in a fixed cell, 7 runs (12 atoms, 180 k-points): from 20 s (3 steps) to 41 s (7 steps) on 16 vCPUs (AMD EPYC), summing to 3.5 min.", "r²SCAN single point with band energies, 3 runs (12 atoms, 36 k-points, bands at 58 k-points): 24 to 25 s each on 4 vCPUs (AMD EPYC), summing to 74 s.", "Together these used 61 vCPU-minutes."]}}